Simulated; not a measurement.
{"formula": "Ba2Pd3ZnSb4", "space_group": "P-4m2", "property": "Bader charges", "method": {"name": "r²SCAN+rVV10, with Bader's analysis of the density", "program": "our DFT code", "known_error": "In our tests on over 100 crystals, our DFT code's and VASP's mean charges of an element differed by 0.01 e in the median, and by about 0.3 e at most, in perchlorates, where our DFT code's match a calculation with all the electrons."}, "notes": ["Sites are numbered by element in the order of the structure's list, and are given only where an element's atoms differ by 0.05 e or more.", "A Bader charge is not an oxidation state: in a salt it's usually smaller, and in an alloy it also counts how the atoms share the space.", "Our own script averages the atoms' charges, and gives any maximum of the density on a bond between two like atoms of a non-metal or metalloid to those atoms.", "Electrons between the atoms, as in an electride, count as an atom's unless the density has a maximum there.", "The values leave out spin–orbit coupling."], "values": {"mean_charges_e": {"Ba": 1.28, "Pd": -0.64, "Zn": 0.22, "Sb": -0.21}, "charges_of_unlike_sites_e": {"Pd1": -0.56, "Pd2": -0.68, "Sb1": 0.0, "Sb2": 0.04, "Sb3": -0.45}, "mean_basin_volumes_Å3": {"Ba": 26.0, "Pd": 22.3, "Zn": 17.1, "Sb": 27.0}}, "structure": {"cell": {"a": 4.726, "c": 10.918}, "sites": [["Ba", "2g", 0, 0.5, 0.2475], ["Pd", "1a", 0, 0, 0], ["Pd", "2g", 0, 0.5, 0.6213], ["Zn", "1b", 0.5, 0.5, 0], ["Sb", "1c", 0.5, 0.5, 0.5], ["Sb", "1d", 0, 0, 0.5], ["Sb", "2g", 0, 0.5, 0.869]], "relaxed_in": "r²SCAN+rVV10", "starting_structure": "a calculated one from the Alexandria database"}, "ground_state": {"method": "r²SCAN+rVV10", "program": "our DFT code", "energy_above_hull_meV_per_atom": 32, "magnetic_order": "none"}, "run_times": {"this_property": ["Our DFT code, r²SCAN+rVV10 single point with Bader charges (10 atoms, 384 k-points): 54 s on 4 vCPUs (AMD EPYC)."]}}